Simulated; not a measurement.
{"formula": "Ga2GeO4F2", "space_group": "Pnma", "property": "large polarons", "method": {"name": "r²SCAN, by Fröhlich's model and Feynman's solution of it, from the band masses, the Born charges and the vibrations at Γ", "program": "dft", "known_error": "In our tests on six simple semiconductors and halides, the electrons' coupling lay within 20% of the value that follows from measurements in five (listed by Devreese, arXiv:cond-mat/0004497) and was half of it in CuCl (whose measured phonon we took from memory), and holes, edges of d or f bands and compounds of Pb, Bi or Po weren't tested."}, "notes": ["Masses are in electron masses, at the polar phonons' energy from each band edge, and α is the Fröhlich coupling. The model leaves out short-range forces, which can trap a carrier whatever its α.", "The remaining notes are on the crystal's structure and ground state.", "The gap in r²SCAN is typically 20 to 30% too narrow, by our tests."], "structure": {"cell": {"a": 9.227, "b": 8.778, "c": 4.855}, "sites": [["Ga", "8d", 0.1292, 0.0833, 0.0976], ["Ge", "4c", 0.4383, 0.25, 0.898], ["O", "4c", 0.0289, 0.25, 0.2835], ["O", "4c", 0.2493, 0.25, 0.9553], ["O", "8d", 0.0084, 0.5866, 0.2131], ["F", "8d", 0.25, 0.5611, 0.9136]], "relaxed_in": "r²SCAN", "starting_structure": "a guess, made by putting other elements into another crystal's structure, and relaxing or resizing it with learned potentials"}, "values": {"electron_frohlich_coupling": 1.63, "electron_polaron_binding_meV": 119, "electron_polaron_mass_m_e": 0.47, "hole_frohlich_coupling": 4.68, "hole_polaron_binding_meV": 358, "hole_polaron_mass_m_e": 11, "mean_longitudinal_polar_phonon_meV": 71}, "ground_state": {"method": "r²SCAN", "program": "dft", "energy_above_hull_meV_per_atom": 0, "magnetic_order": "none"}, "notes_on_the_results": {"notes": ["ε∞ is 3.14 and ε₀ is 8.23, and 1/ε∞ − 1/ε₀, as a mean over directions, is 0.197. The longitudinal polar modes that screen most lie between 38 and 104 meV.", "Electrons, at Γ: the conductivity mass is 0.35, and α uses ⟨√m⟩² = 0.34. Summed over the polar modes, α is 1.63, and with a mean phonon of 71 meV the length √(ħ/2mω) is 12.5 Å. The polaron is bound by 119 meV, and its mass is 0.47.", "Holes, at Γ: the conductivity mass is 2.8, and α uses ⟨√m⟩² = 2.8. Summed over the polar modes, α is 4.68, and with a mean phonon of 71 meV the length √(ħ/2mω) is 4.3 Å. The polaron is bound by 358 meV, and its mass is 11. With the band's anisotropy, the coupling adds to the polaron's mass, to first order, as α = 5.46 would in a round band. By direction and band, the masses run from about 1.3 to 5.2 or more, so one mass stands for them only roughly. So heavy a carrier, with so short a length, may really be a small polaron, which this model doesn't describe.", "Each band within 0.12 eV of an edge is calculated out to 0.4 Å⁻¹ from it, and interpolated smoothly between the calculated directions. The conductivity mass is from the carriers' mean squared speed in those bands, by Boltzmann's weights. Their kT is set to two fifths of the phonons' energy, so that a parabolic band's current would be carried at that energy.", "For the coupling and the range of masses, a band is taken as a parabola in each direction, which understates α and the polaron's mass where it flattens further out. Where it doesn't reach the phonons' energy, the parabola is fitted where it comes nearest to that, and is rough. In the coupling, a split-off band counts by its Boltzmann factor at 300 K, or is left out if it's over 0.04 eV away and flat in some direction. A polaron's mass is the conductivity mass times the factor that Feynman's whole solution gives for the ellipsoid that best fits its band."]}, "run_times": {"this_property": ["r²SCAN DFPT Γ-point phonons, permittivity and Born charges with their ground state (36 atoms, 24 k-points, further k-points of its own for the field's response): 83 s on 16 vCPUs (AMD EPYC).", "r²SCAN single point with band energies (36 atoms, 24 k-points, bands at 56 k-points): 14 s on 16 vCPUs (AMD EPYC).", "Together these used 26 vCPU-minutes."]}}